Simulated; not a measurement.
{"formula": "BaGaAl", "space_group": "C2", "property": "electric field gradients and quadrupole couplings", "method": {"name": "r²SCAN", "program": "dft", "known_error": "In our tests on 74 crystals, 83 quadrupole couplings of various elements lay typically 10% from the measured ones, and within 25% four times in five, though small ones can be far off."}, "notes": ["The gradients are for atoms at rest. Vzz is the tensor's principal value of largest size. A coupling is the size of eQVzz/h, for the isotope's tabulated quadrupole moment Q (Stone, IAEA, INDC(NDS)-0833, 2021). A site's number counts its element's sites in the structure's order."], "caution": "Some of these results are doubtful; see the notes after them.", "structure": {"cell": {"a": 8.238, "b": 10.431, "c": 4.492, "beta": 113.86}, "sites": [["Ba", "2a", 0, 0, 0], ["Ba", "2b", 0, 0.3812, 0.5], ["Ga", "4c", 0.1622, 0.6277, 0.2279], ["Al", "4c", 0.1605, 0.7435, 0.7285]], "relaxed_in": "r²SCAN", "starting_structure": "a calculated one from the Alexandria database"}, "values": {"sites": {"Ba1": {"Vzz_1e21_V_per_m2": 3.76, "asymmetry": 0.39, "isotope": "137Ba", "quadrupole_coupling_size_MHz": 21.4, "highest_NQR_line_MHz": 11.0}, "Ba2": {"Vzz_1e21_V_per_m2": 4.13, "asymmetry": 0.08, "isotope": "137Ba", "quadrupole_coupling_size_MHz": 23.6, "highest_NQR_line_MHz": 11.8}, "Ga": {"Vzz_1e21_V_per_m2": -6.97, "asymmetry": 0.1, "isotope": "69Ga", "quadrupole_coupling_size_MHz": 28.8, "highest_NQR_line_MHz": 14.4}, "Al": {"Vzz_1e21_V_per_m2": -2.35, "asymmetry": 0.1, "Vzz_axis": "at 39° to its shortest bond (to Ga)", "isotope": "27Al", "quadrupole_coupling_size_MHz": 8.34, "highest_NQR_line_MHz": 2.5}}}, "ground_state": {"method": "r²SCAN", "program": "dft", "energy_above_hull_meV_per_atom": 55, "magnetic_order": "none"}, "notes_on_the_results": {"notes": ["Among the atoms of Al, Vzz lies along 2 different directions.", "By Löwdin's projections, Al's p orbital along the axis of Vzz holds 0.76 electrons, and the two across it 0.68 each on average. These counts move charge from anions to cations, so they compare only between sites with like neighbours, and to about 0.03 electron. In our tests an imbalance of under 0.2 electron followed the gradient poorly.", "At Ba1, Ba2 and Ga, a coarser mesh of k-points may change the gradient by up to a quarter, or by 0.04 × 10²¹ V/m² where it is small.", "The remaining notes are on the crystal's structure and ground state.", "The crystal lies 55 meV per atom above another structure of this formula, one from Alexandria in space group P4/nmm."]}, "run_times": {"this_property": ["r²SCAN single point with electric field gradients, 2 runs (6 atoms): 35 s (1,008 k-points) and 38 s (2,304 k-points) on 16 vCPUs (Intel Xeon).", "r²SCAN single point (6 atoms, 528 k-points): 61 s on 4 vCPUs (Intel Xeon).", "Together these used 24 vCPU-minutes."]}}